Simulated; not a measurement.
{"step": "Si2Cl6* → SiCl2SiCl3* + Cl*", "covered_by": "(Cp)*, 3 in the cell, or 1.9 a nm²", "abbreviations": {"Cp": "cyclopentadienyl, C5H5"}, "face": "NiSi(111)", "about": "Part of a network of reactions for the thermal atomic layer deposition of NiSi on itself. The slab was cut from the crystal at rev-vdW-DF2's lattice (a = 5.156, b = 3.364, c = 5.600 Å), and is 8.2 Å thick, with its lowest 57% of atoms held and Ni and Si outermost. In rev-vdW-DF2 it had the lowest surface energy, by only 1 to 3%, of 39 endings of 9 low-index faces that aren't polar, each in its smallest cell, at chemical potentials midway between those of the film's equilibria with its two neighbouring solids. In rev-vdW-DF2's tests of this slab with Cl, CO and an adatom, a finer k-mesh than the energies' moved an energy of adsorption by up to 0.01 eV (0.8%), a wider cell (where the site was the same) by 0.009 eV (0.7%), and more held layers by 0.03 eV (2.3%), where the percentages are of those energies' mean size.", "method": "Plane-wave PAW DFT in our DFT code. rev-vdW-DF2 made the structures and vibrations, from starts that learned potentials proposed, and r²SCAN+rVV10, optB88-vdW and RPBE are single points on those structures. optB88-vdW is close kin to rev-vdW-DF2, so their agreement shows little. RPBE has no dispersion, so it binds large fragments too weakly, to the slab and to each other. A star marks what is adsorbed. Energies are electronic, with no zero-point energy unless they say so. PET-MAD ran with D3 dispersion. The slab is Ni56Si64, with its lowest 68 atoms held, in a cell of 1.54 nm² by 27.5 Å, with a dipole correction. Its k-mesh is 2×2 shifted for structures and 3×3 shifted for energies, which are extrapolated from a Gaussian smearing of 0.2 eV. Each energy had a search for lower electronic states. rev-vdW-DF2's also tested for a magnet, and the other methods have spin only where it found one. In a bond or a structure the slab's atoms are marked (s) and the layer's (l), and z is from the slab's highest atom under the layer alone. Atoms count as bonded within 1.22 times the sum of their covalent radii plus 0.1 Å, and hollows of different stacking aren't told apart. Wavenumbers are with the slab held still, so by the reduced mass the stretch of a bond to one of its atoms is too low, by up to about half where that atom is much the lighter. The layer is held still too, so the stretch of a heavy atom's bond to one of its light atoms can be several times too low. The layer's copies are spectators, and whatever the equation names is added to them. Every structure has that same count, which stay whole on the slab but are arranged anew, and its energy is taken against the layer alone, as its own search arranged it, which needn't be the lowest way. What is added can squeeze the spectators into the rest of a small cell, which can cost more than on a wide face at this coverage. Only a metal atom that is added, bare or in a complex, may bond to spectators, and not if one of its ligands is their like. Any other bond to one counts as another species, and so as another step. Whether such a layer would form, or last at a process's temperature, isn't tested here. Each reactant and product is at its lowest found, in a cell of its own with the whole layer. But Si2Cl6* was sought by landing the free molecule, so a lower form may lie behind a barrier. A path may pass through such a form, and the values still count from the given one.", "the_layer_alone_in_rev-vdW-DF2": {"copies_by_their_bonds": {"C to 1 Si (×3)": 3}}, "search": "The learned potential PET-MAD began 18 scans and 40 guesses with the bonds half made, tried tops in 96 further arrangements of the spectators, and refined the lowest. DFT tried 3 of its lowest paths, and a lower one may exist. Moves between sites, of the spectators too, are taken to be faster than the step.", "known_errors": ["Against 15 barriers of small molecules on Ru, Rh, Ir and NiAl, derived from measurements (three are those of functionals that match molecular beams, one of them RPBE), the mean absolute error was 0.41 eV (46% of the mean size) in rev-vdW-DF2, 0.50 (55%) in r²SCAN+rVV10, 0.35 (39%) in optB88-vdW and 0.16 (18%) in RPBE. On average rev-vdW-DF2 put the 7 from the gas 0.56 eV (77%) too low, the 5 splittings on the surface 0.29 eV (31%) too low and the 3 recombinations 0.28 eV (22%) too high. In rev-vdW-DF2, 29 differences between them of over 0.2 eV (0.87 on average) were 58% off, and 86% had the right sign. So rev-vdW-DF2 missed our pass mark (0.2 eV and 25%, with differences under 50% off and 85% right in sign). RPBE met it. Trends between faces are barely tested. No measured case had a halogen, a precursor or a large ligand, or was on Mo or a silicide.", "That check is of clean faces. Among spectators only two values were checked, water's binding among O on Ru and CO's barrier to burning among O on Rh (with 0.44 of a layer, against the measured 0.5), and the mean absolute error was 0.18 eV (20% of the mean size) in rev-vdW-DF2, 0.33 (37%) in r²SCAN+rVV10, 0.18 (21%) in optB88-vdW and 0.27 (30%) in RPBE. These are too few for a pass.", "A lower arrangement may exist. A fragment that is no step's reactant has seldom had such a start.", "Of 161 random states and tops on covered faces, a search twice as long from another seed found one lower by over 0.1 eV for 29 (18%), by 1.12 eV at most, and only a higher one for 25. It found one for 1 of the 2 that had none.", "In 14 random cases with no spin in the narrower cells, VASP's r²SCAN+rVV10 gave the saddles' heights over their two ends within 0.008 eV of this program's on average (1.0% of their mean size), and 0.04 eV at worst."], "outcome": "The top is a saddle that was converged on DFT's forces, with a negative curvature along its mode. DFT relaxations from its two sides gave the structures before and after it. Those could stop at 0.05 eV/Å, so either may be a shelf and no true minimum.", "top_above_the_reactants_eV": {"covered": {"rev-vdW-DF2": 0.49, "r²SCAN+rVV10": 0.57, "optB88-vdW": 0.52, "RPBE": 1.04, "range": "0.55 eV, 84% of their mean size (0.08 eV without RPBE)"}, "clean": {"rev-vdW-DF2": 0.41, "r²SCAN+rVV10": 0.53, "optB88-vdW": 0.45, "RPBE": 0.88}}, "top_above_the_free_molecule_eV": {"covered": {"rev-vdW-DF2": -0.19, "r²SCAN+rVV10": -0.13, "optB88-vdW": -0.44, "RPBE": 1.51, "range": "1.95 eV, 344% of their mean size (0.31 eV without RPBE)", "signs": "differ, but only by RPBE's"}, "clean": {"rev-vdW-DF2": -0.13, "r²SCAN+rVV10": -0.05, "optB88-vdW": -0.26, "RPBE": 1.27}}, "rise_of_the_top_from_the_clean_face_eV": {"rev-vdW-DF2": -0.06, "r²SCAN+rVV10": -0.08, "optB88-vdW": -0.18, "RPBE": 0.24, "range": "0.42 eV, 300% of their mean size (0.12 eV without RPBE)", "signs": "differ, but only by RPBE's"}, "rates": {"about": "By transition-state theory, at kT/h over the highest in free energy of the top and the two sides, with no tunnelling, diffusion or count of equivalent paths. Where two fragments meet, a constant is per site, and is to be multiplied by both coverages. The adsorbate's atoms vibrate harmonically on a rigid slab, with imaginary modes and those under 50 cm⁻¹ raised to that, which understates the entropy of what is loosely bound. They leave out the layer's own vibrations and the entropy of its arrangements. The products apart have no energy here, so no rise to them is counted.", "°C": [200, 300, 400], "forward": {"rev-vdW-DF2_zero_point_change_to_the_top_eV": -0.02, "rev-vdW-DF2_prefactor_over_the_top_at_300_°C_per_s": "1.1e+12", "log10_rate_constant_per_s": {"rev-vdW-DF2": [7.1, 8.0, 8.6], "r²SCAN+rVV10": [6.2, 7.2, 8.0], "optB88-vdW": [6.7, 7.7, 8.3], "RPBE": [1.2, 3.1, 4.5], "range": [5.9, 4.9, 4.1], "range_without_RPBE": [0.9, 0.8, 0.6]}}, "from_the_gas": {"about": "Of an ideal gas that is trapped at every collision, and then either leaves or takes this step, on 15 sites a nm². It assumes a free way to where the path begins, which may be a ready hole in the layer, so the real chance may be orders of magnitude lower.", "collisions_per_site_and_s_at_10_Pa": [4900.0, 4500.0, 4100.0], "log10_chance_per_collision_if_the_way_in_is_free": {"rev-vdW-DF2": [-3.5, -3.6, -3.7], "r²SCAN+rVV10": [-4.1, -4.1, -4.2], "optB88-vdW": [-0.9, -1.4, -1.8], "RPBE": [-21.5, -18.5, -16.4], "range": [20.6, 17.1, 14.6], "range_without_RPBE": [3.2, 2.7, 2.4]}}}, "in_rev-vdW-DF2": {"apart": {"Si2Cl6*": "it lies clear of the slab", "Cl*": "Cl to 1 Si"}, "along_the_path": {"before": {"eV_against_the_top_on_the_structures_mesh": -0.49, "parting_Si5–Cl6_Å": 2.05, "bonded": "it lies clear of the slab"}, "top": {"eV_against_the_top_on_the_structures_mesh": 0.0, "parting_Si5–Cl6_Å": 2.15, "bonded": "no bond to the slab"}, "after": {"eV_against_the_top_on_the_structures_mesh": -1.56, "parting_Si5–Cl6_Å": 3.73, "bonded": "Si to 1 Si; Cl to 1 Si"}}, "at_the_top": {"bonds_to_the_slab_Å": "none, and the nearest contact is 2.98 Å", "own_bonds_Å": {"Cl1–Si2": 2.05, "Si2–Cl3": 2.06, "Si2–Cl4": 2.06, "Si2–Si5": 2.36, "Si5–Cl6": 2.15, "Si5–Cl7": 2.11, "Si5–Cl8": 2.12}, "bader_charge_e": -0.38, "bader_charges_e": {"Cl1": -0.71, "Si2": 2.07, "Cl3": -0.73, "Cl4": -0.74, "Si5": 1.89, "Cl6": -0.71, "Cl7": -0.73, "Cl8": -0.72}, "work_function_eV": {"the_layer_alone": 3.72, "with_it": 4.45}, "wavenumbers_cm-1": "103i 25 30 32 46 63 75 88 94 107 116 129 141 174 182 221 225 286 380 428 479 538 546 555", "to_the_nearest_spectators_Å": ["Cl7–H(l) 2.70", "Cl4–H(l) 2.70", "Cl7–H(l) 2.74"], "structure_Å": "Cl1 0.00 0.00 5.95; Si2 0.12 0.01 3.90; Cl3 2.09 -0.36 3.39; Cl4 -1.07 -1.54 3.24; Si5 -0.54 2.09 3.00; Cl6 1.23 3.05 2.23; Cl7 -2.63 2.18 2.68; Cl8 -0.57 3.32 4.72; H(l) -4.96 3.49 3.06; H(l) 1.20 -2.71 2.36; H(l) -3.57 -0.38 2.44"}}, "notes": ["Some of the clean face's values are from a cell of another width.", "In RPBE the reactant lies above the free molecule at this structure, so barriers and rates from that state mean little there."], "run_times": ["a search for a fragment's layers with the learned potential PET-MAD (200 atoms): 3,803 s on 16 vCPUs (AMD EPYC).", "anneals by molecular dynamics, and relaxations with a learned potential, and not DFT (150 atoms): 98 s on one shared H100.", "relaxations with a learned potential, and not DFT (150 atoms): 2 s on one shared H100.", "rev-vdW-DF2 relaxation of a slab in our DFT code, 4 runs (150 atoms): 101 to 175 s each on 16 vCPUs (AMD EPYC).", "rev-vdW-DF2 single point on a slab in our DFT code, with a search for lower electronic states, 3 runs (150 to 158 atoms): 179 to 636 s each on 16 vCPUs (AMD EPYC, Intel Xeon).", "a search for a fragment's poses with the learned potential PET-MAD (128 atoms): 609 s on 16 vCPUs (AMD EPYC).", "a search for a step's saddles with the learned potential PET-MAD, 2 runs (128 to 158 atoms): 1,497 to 2,646 s each on 16 vCPUs (AMD EPYC, Intel Xeon).", "a search for a fragment's poses among spectators with the learned potential PET-MAD (158 atoms): 1,545 s on 16 vCPUs (Intel Xeon).", "rev-vdW-DF2 search for a saddle and its ends in our DFT code, with the learned potential PET-MAD choosing the steps (158 atoms): 1,637 s on 16 vCPUs (AMD EPYC).", "r²SCAN+rVV10 single point on a slab in our DFT code, with a search for lower electronic states, 2 runs (150 to 158 atoms): 307 to 523 s each on 16 vCPUs (AMD EPYC, Intel Xeon).", "optB88-vdW single point on a slab in our DFT code, with a search for lower electronic states, 2 runs (150 to 158 atoms): 88 to 292 s each on 16 vCPUs (AMD EPYC, Intel Xeon).", "RPBE single point on a slab in our DFT code, with a search for lower electronic states, 2 runs (150 to 158 atoms): 64 to 175 s each on 16 vCPUs (AMD EPYC, Intel Xeon).", "rev-vdW-DF2 force constants of an adsorbate by finite differences in our DFT code, 2 runs (158 atoms): 1,460 to 2,187 s each on 16 vCPUs (Intel Xeon)."]}